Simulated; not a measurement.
{"formula": "In2TeS4", "space_group": "I4/m", "property": "vacancy", "of": {"defect": "S vacancy", "charge": 0}, "method": {"name": "r²SCAN+rVV10 supercell, relaxed in a fixed cell", "program": "dft", "known_error": "In 25 pure metals the vacancy's energy was 0.3 eV from the measured one on average and up to 1.1 eV off, and five vacancies other than O's in compounds with a gap were 0.2 to 1.1 eV too low; no alloy or metallic compound was checked, and of magnetic compounds only two oxides, whose O vacancies were 0.3 and 0.9 eV too high."}, "notes": ["It is in a supercell of 63 atoms that repeats every 11.4 Å.", "Only the neutral defect was calculated, though in a crystal with a gap a charged one may cost less.", "The values leave out spin–orbit coupling.", "The remaining notes are on the crystal's structure and ground state.", "The gap in r²SCAN+rVV10 is typically 20 to 30% too narrow, by our tests."], "caution": "Some of these results are doubtful; see the notes after them.", "values": {"formation_energy_with_its_atom_put_in_its_element_eV": 1.67, "the_same_with_no_atom_moved_eV": 2.79, "element_as": "orthorhombic S₈ (space group Fddd)", "change_of_net_moment_muB": 0.0}, "structure": {"cell": {"a": 7.276, "c": 6.757}, "sites": [["In", "4d", 0, 0.5, 0.25], ["Te", "2a", 0, 0, 0], ["S", "8h", 0.1811, 0.3242, 0]], "relaxed_in": "r²SCAN+rVV10", "starting_structure": "a calculated one from the Alexandria database"}, "ground_state": {"method": "r²SCAN+rVV10", "program": "dft", "energy_above_hull_meV_per_atom": 48, "magnetic_order": "none"}, "notes_on_the_results": {"notes": ["Relaxing moves the nearest atoms: 2 In by 0.07 Å inwards on average; 1 Te by 0.74 Å inwards. The distances that shorten by 0.4 Å or more, to under 3.6 Å, are 2 In–Te from 4.01 to 2.95 Å.", "The crystal's gap in r²SCAN+rVV10 is 1.85 eV, and the vacancy leaves no level deep in it, and no free electrons or holes. Its filled levels lie in the valence band or near it, so any electrons that it frees lie that low, which doesn't rule out a deep donor.", "A learned potential (PET-OMat) gave DFT its first guess, and found no other low minimum by pushing the atoms around this vacancy. From the undistorted crystal, DFT reached the same energy.", "The crystal lies above a mixture that has elemental S, so S's chemical potential in it may be above the element's, which would raise the energy by as much."]}, "run_times": {"this_property": ["The learned potential PET-OMat, relaxations of a supercell with a vacancy (62 atoms, 1 defect position): 40 s on 16 vCPUs (AMD EPYC).", "r²SCAN+rVV10 relaxation in a fixed cell, 3 runs (4 k-points): from 26 s (63 atoms, 6 steps) to 95 s (62 atoms, 13 steps) on 16 vCPUs (Intel Xeon), summing to 3.0 min.", "r²SCAN+rVV10 single point, 6 runs (62 atoms): from 22 s (4 k-points) to 81 s (12 k-points) on 16 vCPUs, summing to 4.7 min.", "r²SCAN+rVV10 single point, 2 runs (7 atoms): 8 s (108 k-points) and 16 s (36 k-points) on 4 vCPUs.", "Together these used 2.3 vCPU-hours.", "Its runs, timed or not, include those on the perfect crystal, but not any shared ones behind its element's energy."]}}